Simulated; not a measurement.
{"formula": "Ba2Ta3WO12", "space_group": "R-3m", "property": "electric field gradients and quadrupole couplings", "method": {"name": "r²SCAN+U (U = 3 eV on W)", "program": "dft", "known_error": "In our tests on 74 crystals, none a known magnet or with a U, 83 quadrupole couplings lay typically 10% from the measured ones, but small ones can be far off, and in four salts with nearly degenerate d orbitals Fe's Mössbauer splittings were mostly 1.6 to 3 times too large."}, "notes": ["The gradients are for atoms at rest. Vzz is the tensor's principal value of largest size. A coupling is the size of eQVzz/h, for the isotope's tabulated quadrupole moment Q (Stone, IAEA, INDC(NDS)-0833, 2021). A site's number counts its element's sites in the structure's order.", "Spin–orbit coupling is left out, which can move the gradients at and beside Ta and W. In our tests it moved some heavy elements' by next to nothing, and Bi's in Bi₂Se₃ by over half.", "We haven't compared a gradient at W with measurement, so the known error doesn't cover it.", "The gradients are those of the magnetic state, whose order, uneven filling of the orbitals or slight distortion can give a site a gradient or an asymmetry that the structure's symmetry forbids. Where it makes a site's atoms differ, the largest is given. An NQR line leaves out the hyperfine field of that order, which would split it.", "The remaining notes are on the crystal's structure and ground state.", "The gap in r²SCAN+U may be too narrow, but a U on Mo or W can also open a gap in a crystal that is really a metal.", "The magnetic orders were compared without spin–orbit coupling, which is strong on W, and can change which is lowest.", "r²SCAN+U can choose the wrong magnetic order, or give one to a crystal that really has none.", "A U can give moments to a compound with one d electron that really has none, as it does the metal SrVO₃, and VO₂, whose ions really pair."], "caution": "The crystal's structure or ground state is in some doubt; see the notes after the results.", "values": {"sites": {"Ba": {"Vzz_1e21_V_per_m2": -1.75, "asymmetry": 0.0, "isotope": "137Ba", "quadrupole_coupling_size_MHz": 9.99, "highest_NQR_line_MHz": 4.99}, "Ta": {"Vzz_1e21_V_per_m2": -12.2, "asymmetry": 0.09, "isotope": "181Ta", "quadrupole_coupling_size_MHz": 937, "highest_NQR_line_MHz": 201}, "W": {"Vzz_1e21_V_per_m2": -21.7, "asymmetry": 0.0}, "O1": {"Vzz_1e21_V_per_m2": -0.81, "asymmetry": 0.36, "Vzz_axis": "at right angles to c", "isotope": "17O", "quadrupole_coupling_size_MHz": 0.502, "highest_NQR_line_MHz": 0.147}, "O2": {"Vzz_1e21_V_per_m2": 2.53, "asymmetry": 0.23, "Vzz_axis": "towards a neighbouring W", "isotope": "17O", "quadrupole_coupling_size_MHz": 1.57, "highest_NQR_line_MHz": 0.466}}}, "structure": {"cell": {"a": 7.41, "c": 17.745}, "sites": [["Ba", "6c", 0, 0, 0.3284], ["Ta", "9d", 0.5, 0, 0.5], ["W", "3a", 0, 0, 0], ["O", "18h", 0.1229, 0.8771, 0.193], ["O", "18h", 0.1297, 0.8703, 0.9414]], "relaxed_in": "r²SCAN+U (U = 3 eV on W)", "starting_structure": "a calculated one from the Alexandria database"}, "ground_state": {"method": "r²SCAN+U", "program": "dft", "energy_above_hull_meV_per_atom": 107, "magnetic_order": "antiferromagnetic"}, "notes_on_the_results": {"notes": ["By Löwdin's projections, O1's p orbital along the axis of Vzz holds 1.68 electrons, and the two across it 1.65 each on average; O2's p orbital along the axis of Vzz holds 1.61 electrons, and the two across it 1.69 each on average. These counts move charge from anions to cations, so they compare only between sites with like neighbours, and to about 0.03 electron. In our tests an imbalance of under 0.2 electron followed the gradient poorly.", "The remaining notes are on the crystal's structure and ground state.", "The spins lie 7.3 Å or more apart and hardly couple, so they would be paramagnetic at all but the lowest temperatures.", "The electrons with a U may settle in several states, and this is the lowest that a search found in this cell.", "The ground state's band edges weren't searched for again with spin–orbit coupling, so its gap with that may be too wide."]}, "run_times": {"this_property": ["r²SCAN+U single point with electric field gradients (36 atoms, 98 k-points, spin-polarised): 31 s on 16 vCPUs (AMD EPYC).", "r²SCAN+U single point (36 atoms, 98 k-points, spin-polarised): 33 s on 16 vCPUs (AMD EPYC).", "Together these used 17 vCPU-minutes."]}}